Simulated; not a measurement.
{"formula": "NbRh", "space_group": "Pmma", "property": "surface energy and work function", "of": {"face": "(1 0 1)", "termination": "Rh, with Nb at 0.51 Å beneath it as cut"}, "method": {"name": "r²SCAN on a slab", "program": "dft", "known_error": "In our r²SCAN tests, work functions were 0.2 eV too low on average and up to 0.7 (37 faces of 16 crystals), and five elements' mean surface energies within 21% of measurement; compounds' are untested."}, "notes": ["The surface stress is rough: in our test on one face of a metal, it went from 0.8 to 1.9 N/m with the mesh and the thickness.", "The cut breaks 38.8 Nb–Rh (2.75 to 2.81 Å), 7.3 Rh–Rh (2.81 to 2.88 Å) and 2.4 Nb–Nb (2.84 Å) bonds per nm², for the two new faces together.", "The slab is bare and stoichiometric. A learned potential (PET-OMat) chose its cut and starting positions, from which r²SCAN relaxed it. A reconstruction may have been missed, and no other thickness was tried."], "caution": "The crystal's structure or ground state is in some doubt; see the notes after the results.", "values": {"surface_energy_J_per_m2": 2.51, "work_function_eV": 4.48, "tensile_surface_stress_averaged_over_directions_N_per_m": 2.3, "outer_atoms_move_out_from_slab_middle_A": {"Rh": -0.17}}, "structure": {"cell": {"a": 13.673, "b": 2.845, "c": 4.826}, "sites": [["Nb", "2e", 0.25, 0, 0.047], ["Nb", "4i", 0.0846, 0, 0.6708], ["Rh", "2f", 0.25, 0.5, 0.5347], ["Rh", "4j", 0.0827, 0.5, 0.1728]], "relaxed_in": "r²SCAN", "starting_structure": "a calculated one from the Materials Project", "slab": {"atoms": 36, "thickness_A": 13.7, "surface_cell": {"a": 2.85, "b": 14.5, "gamma": 90.0}}}, "ground_state": {"method": "r²SCAN", "program": "dft", "energy_above_hull_meV_per_atom": 5, "magnetic_order": "none"}, "notes_on_the_results": {"notes": ["The remaining notes are on the crystal's structure and ground state.", "Another structure of this formula, a measured one (COD 2310202) in space group P4/mmm, lies 5 meV per atom below the crystal."]}, "run_times": {"this_property": ["The learned potential PET-OMat, first guess at the structure, which DFT may not use (12 atoms): 7 s on 4 vCPUs (AMD EPYC).", "The learned potential PET-OMat, screening and relaxations of candidate slabs, 3 runs (at most 112 atoms): from 64 s (1 face) to 2.3 min (14 faces) on 16 vCPUs (AMD EPYC), summing to 4.6 min.", "r²SCAN relaxation in a fixed cell, 4 runs (cell with vacuum): from 21 s (12 atoms, 104 k-points, 8 steps) to 51 s (36 atoms, 39 k-points, 7 steps) on 16 vCPUs (AMD EPYC), summing to 2.6 min.", "r²SCAN single point, 7 runs: from 12 s (12 atoms, 228 k-points, cell with vacuum) to 47 s (36 atoms, 76 k-points, cell with vacuum) on 16 vCPUs (AMD EPYC), summing to 3.2 min.", "Together these used 2.8 vCPU-hours.", "These runs were for 4 cuts of its faces together."]}}